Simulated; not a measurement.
{"formula": "AgCu2TaSe4", "space_group": "P-42m", "property": "second-order optical susceptibility", "method": {"name": "r²SCAN perturbation theory to third order, for the electrons at low frequency with the ions held, on the structure from r²SCAN+rVV10", "program": "The DFT code, with our own scripts for the figures over directions", "known_error": "In our tests on 17 crystals with gaps over 1.5 eV in r²SCAN, a main entry was typically 15% from the one measured with infrared light and at worst 3 times it, in NaNO₂, and small entries were far rougher."}, "notes": ["The response has local fields but no excitons, and keeps r²SCAN's own gap, which is about 1.7 eV on its k-mesh, though a mesh can miss the band edges.", "d is half of χ⁽²⁾, in Voigt's notation with x, y and z along a, b and c. Symmetry, and Kleinman's at low frequency, gives the entries that aren't listed, and all change sign in the inverted crystal.", "A powder's d is Kurtz and Perry's root mean square over orientations, which ignores phase matching. The largest d is a size, without its sign.", "Copper's filled 3d levels lie too high in r²SCAN, which often makes the gap far too narrow, so the electrons' response may be several times too large.", "The values leave out spin–orbit coupling.", "The remaining notes are on the crystal's structure and ground state.", "r²SCAN+rVV10 puts Cu's and Ag's filled d levels too high, so such a compound's gap is typically 0.6 to 1.1 eV too narrow, and can close."], "structure": {"cell": {"a": 5.651, "c": 6.056}, "sites": [["Ag", "1a", 0, 0, 0], ["Cu", "2f", 0.5, 0, 0.5], ["Ta", "1c", 0, 0, 0.5], ["Se", "4n", 0.2555, 0.2555, 0.2748]], "relaxed_in": "r²SCAN+rVV10", "starting_structure": "a calculated one, made by putting other elements into a structure from the Materials Project or the Crystallography Open Database and relaxing it with the learned potential PET-OMat"}, "values": {"powder_d_pm_per_V": 5.08, "largest_d_with_pump_and_harmonic_polarised_alike_pm_per_V": 6.94, "light_polarised_for_that_d": "at θ = 55° from z and φ = 45° from x", "d_pm_per_V": {"d14": -6.01}, "refractive_indices_for_light_polarised": {"across c": 2.533, "along c": 2.412}, "miller_ratio_pm_per_V": 0.036}, "ground_state": {"method": "r²SCAN+rVV10", "program": "dft", "energy_above_hull_meV_per_atom": 0, "magnetic_order": "none"}, "notes_on_the_results": {"notes": ["Miller's ratio is the powder's d over the cube of the mean linear susceptibility. The run bounds its own numerical error at 0.01 pm/V in an entry of d."]}, "run_times": {"this_property": ["r²SCAN DFPT Raman tensors and χ⁽²⁾ with their ground state (8 atoms, 4×4×4 k-mesh, 6×6×6 k-mesh for the density and further k-points of its own for the field's response): 91 s on 16 vCPUs (Intel Xeon)."]}}